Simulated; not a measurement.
{"material": "Cd(0001) on SiO₂(0001) (quartz structure)", "family": "metal films on oxides and halides", "design": {"metal": "Cd(0001)", "substrate": "SiO2(0001)"}, "interface": "Cd(0001) on SiO₂(0001) (quartz structure)", "metal_structure": "hcp", "model": "A clean film on a clean face, at 0 K. It is strained to a common cell with at least six of its atoms to a layer, and never to a smaller one or a multiple of that, even where the two lattices match, so it usually meets the face at many different sites. The work of adhesion is the work to part them, or twice the metal's surface energy if that is less. The contact angle follows from it by the Young–Dupré equation.", "method": "r²SCAN+rVV10 with PAW, in the DFT code. The learned potential PET-MAD searched for the face's reconstruction and the film's placing, and DFT relaxed the lowest that it found, with the ceramic's lower half held and the film's outer layers rigid. There is no dipole correction. Each material's crystal, the ceramic's surface energy and the metal's were calculated once beforehand, and aren't among this design's timed runs. The crystals are from the DFT code, and a surface energy whose method isn't given above is from the DFT code.", "check_against_measurements": {"summary": "The work of adhesion was compared with published wetting, mostly read at second hand (Harding 1970, Ogino 1973, Li 1992, Gladkikh 2015, and others). Nearly all is of liquid drops, whose works were divided by 0.78, the median ratio of the liquids' measured tensions to the calculated surface energies. On 46 pairs, changes were 0.73 J/m² off, against 0.84 for predicting none, but changes of substrate alone were no better than predicting none, and Fe, Co and Ni on silica came out about 1 J/m² too low. So the least change is supported only for a change of metal. A single contact angle, fitted to all pairs, does better, at 0.60. Pairs that reacted in the laboratory were left out, though some are allowed here, such as Ti on MgO. The angle was not scored, and the height and the barrier are unchecked. Three pairs that were found later, on Y₂O₃ and BaTiO₃, were missed by 0.4 to 0.6 J/m², and leave those figures nearly as they are. Only 16 of the listed crystals were compared, so the rest are unchecked, as are films of Sb, Bi and compounds.", "properties": {"work of adhesion": {"bar": "missed, with an error in a change of 0.73 J/m² where at most 0.45 was allowed, and 73% of signs right where 80% were needed", "least_change_taken_as_resolved": "0.8 J/m²"}}, "failed": {"a work of adhesion's change between two substrates": "an error in a change of 0.68 J/m², against a bar of 0.45 and 0.60 for predicting no change"}}, "work_of_adhesion_J_per_m2": 0.27, "work_to_part_J_per_m2": 0.27, "work_to_part_before_sides_relax_J_per_m2": 0.27, "work_to_part_by_PET_MAD_J_per_m2": 0.19, "given_back_as_sides_relax_J_per_m2": {"film": 0.0, "ceramic": 0.0}, "contact_angle_degrees": 115, "metal_surface_energy_J_per_m2": 0.46, "ceramic_surface_energy_mean_of_both_faces_J_per_m2": 0.79, "first_layer_above_highest_ceramic_atom_angstrom": 3.34, "first_layer_to_nearest_ceramic_atom": {"Cd–O": {"least_angstrom": 3.32, "mean_angstrom": 3.55, "film_atoms": 16, "film_atoms_near_the_least": 13, "near_means_within_angstrom": 0.35}, "Cd–Si": {"least_angstrom": 4.13, "mean_angstrom": 4.23, "film_atoms": 16, "film_atoms_near_the_least": 16, "near_means_within_angstrom": 0.35}}, "in_the_top_angstrom_of_a_cell_of_the_bare_face": "3 O and 2 Si", "area_angstrom2": 123.4, "film_principal_strains": [0.0661, -0.0524], "angle_as_laid_between_film_shortest_in_plane_bond_and_face_shortest_repeat_degrees": 27.0, "k_mesh": [5, 1, 1], "electron_barrier_with_HSE06_edges_eV": 2.01, "ceramic_HSE06_gap_on_its_mesh_eV": 7.91, "barrier_range_over_the_middle_atoms_eV": 0.11, "barrier_definition": "The bulk's HSE06 conduction edge, lined up on the electrostatic potential at the slab's middle atoms, less the slab's r²SCAN+rVV10 Fermi level. The range is the span of those atoms' line-ups. That span is between single sites of a thin, relaxed slab, and isn't the mean's error. In 173 test designs the innermost atoms alone moved the mean by at most about 0.25 eV.", "structure_relaxed_by_PET_MAD": {"cell_angstrom": [[-2.436, 4.22, 0.0], [-21.928, -12.66, 0.0], [0.0, 0.0, 36.396]], "elements": ["O", "O", "O", "O", "O", "O", "Si", "Si", "Si", "Si", "Si", "Si", "O", "O", "O", "O", "O", "O", "O", "O", "O", "O", "O", "O", "Si", "Si", "Si", "Si", "Si", "Si", "O", "O", "O", "O", "O", "O", "O", "O", "O", "O", "O", "O", "Si", "Si", "Si", "Si", "Si", "Si", "O", "O", "O", "O", "O", "O", "O", "O", "O", "O", "O", "O", "Si", "Si", "Si", "Si", "Si", "Si", "O", "O", "O", "O", "O", "O", "O", "O", "O", "O", "O", "O", "Si", "Si", "Si", "Si", "Si", "Si", "O", "O", "O", "O", "O", "O", "O", "O", "O", "O", "O", "O", "Si", "Si", "Si", "Si", "Si", "Si", "O", "O", "O", "O", "O", "O", "O", "O", "O", "O", "O", "O", "Si", "Si", "Si", "Si", "Si", "Si", "O", "O", "O", "O", "O", "O", "O", "O", "O", "O", "O", "O", "Si", "Si", "Si", "Si", "Si", "Si", "O", "O", "O", "O", "O", "O", "O", "O", "O", "O", "O", "O", "Si", "Si", "Si", "Si", "Si", "Si", "O", "O", "O", "O", "O", "O", "Cd", "Cd", "Cd", "Cd", "Cd", "Cd", "Cd", "Cd", "Cd", "Cd", "Cd", "Cd", "Cd", "Cd", "Cd", "Cd", "Cd", "Cd", "Cd", "Cd", "Cd", "Cd", "Cd", "Cd", "Cd", "Cd", "Cd", "Cd", "Cd", "Cd", "Cd", "Cd", "Cd", "Cd", "Cd", "Cd", "Cd", "Cd", "Cd", "Cd", "Cd", "Cd", "Cd", "Cd", "Cd", "Cd", "Cd", "Cd", "Cd", "Cd", "Cd", "Cd", "Cd", "Cd", "Cd", "Cd", "Cd", "Cd", "Cd", "Cd", "Cd", "Cd", "Cd", "Cd"], "positions_angstrom": [[-17.644, -6.153, 5.584], [-20.081, -10.373, 5.584], [-10.335, -1.933, 5.584], [-12.771, -6.153, 5.584], [-3.026, 2.287, 5.584], [-5.462, -1.933, 5.584], [-15.798, -8.987, 6.124], [-20.67, -8.987, 6.124], [-8.488, -4.767, 6.124], [-13.361, -4.767, 6.124], [-1.179, -0.547, 6.124], [-6.052, -0.547, 6.124], [-19.707, -7.763, 5.731], [-22.144, -11.983, 5.731], [-12.398, -3.543, 5.731], [-14.834, -7.763, 5.731], [-5.089, 0.677, 5.731], [-7.525, -3.543, 5.731], [-17.26, -8.72, 5.5], [-22.133, -8.72, 5.5], [-9.951, -4.5, 5.5], [-14.824, -4.5, 5.5], [-2.642, -0.28, 5.5], [-7.515, -0.28, 5.5], [-18.173, -7.563, 6.151], [-20.609, -11.783, 6.151], [-10.864, -3.343, 6.151], [-13.3, -7.563, 6.151], [-3.554, 0.877, 6.151], [-5.991, -3.343, 6.151], [-15.942, -9.103, 7.738], [-20.815, -9.103, 7.738], [-8.633, -4.883, 7.738], [-13.506, -4.883, 7.738], [-1.324, -0.663, 7.738], [-6.196, -0.663, 7.738], [-18.041, -7.615, 7.778], [-22.914, -7.615, 7.778], [-10.732, -3.395, 7.778], [-15.604, -3.395, 7.778], [-3.422, 0.825, 7.778], [-8.295, 0.825, 7.778], [-17.121, -8.571, 8.711], [-21.994, -8.571, 8.711], [-9.812, -4.351, 8.711], [-14.684, -4.351, 8.711], [-2.503, -0.132, 8.711], [-7.375, -0.132, 8.711], [-18.084, -9.734, 9.27], [-22.957, -9.734, 9.27], [-10.775, -5.514, 9.27], [-15.648, -5.514, 9.27], [-3.466, -1.294, 9.27], [-8.338, -1.294, 9.27], [-16.415, -7.883, 9.984], [-21.288, -7.883, 9.984], [-9.106, -3.663, 9.984], [-13.979, -3.663, 9.984], [-1.797, 0.557, 9.984], [-6.67, 0.557, 9.984], [-15.756, -6.518, 10.525], [-20.629, -6.518, 10.525], [-8.447, -2.298, 10.525], [-13.32, -2.298, 10.525], [-1.138, 1.922, 10.525], [-6.011, 1.922, 10.525], [-19.15, -6.737, 11.128], [-21.586, -10.957, 11.128], [-11.841, -2.517, 11.128], [-14.277, -6.737, 11.128], [-4.532, 1.703, 11.128], [-6.968, -2.517, 11.128], [-16.706, -5.953, 11.708], [-19.142, -10.173, 11.708], [-9.397, -1.733, 11.708], [-11.833, -5.953, 11.708], [-2.087, 2.487, 11.708], [-4.524, -1.733, 11.708], [-18.186, -6.179, 12.306], [-20.622, -10.398, 12.306], [-10.876, -1.959, 12.306], [-13.313, -6.179, 12.306], [-3.567, 2.261, 12.306], [-6.004, -1.959, 12.306], [-16.252, -9.004, 12.952], [-21.119, -9.002, 12.955], [-8.939, -4.779, 12.942], [-13.816, -4.782, 12.945], [-1.624, -0.56, 12.952], [-6.497, -0.558, 12.946], [-18.172, -7.29, 13.496], [-20.606, -11.51, 13.496], [-10.865, -3.07, 13.495], [-13.301, -7.289, 13.496], [-3.552, 1.148, 13.494], [-5.991, -3.072, 13.493], [-17.235, -8.448, 14.1], [-22.104, -8.446, 14.102], [-9.927, -4.233, 14.09], [-14.801, -4.231, 14.094], [-2.613, -0.008, 14.099], [-7.488, -0.012, 14.092], [-18.092, -9.683, 14.692], [-22.957, -9.687, 14.691], [-10.779, -5.48, 14.665], [-15.659, -5.469, 14.678], [-3.46, -1.256, 14.678], [-8.334, -1.264, 14.664], [-16.444, -7.843, 15.382], [-21.319, -7.837, 15.388], [-9.138, -3.634, 15.374], [-14.008, -3.632, 15.376], [-1.831, 0.602, 15.385], [-6.706, 0.593, 15.379], [-15.915, -6.432, 15.926], [-20.794, -6.427, 15.938], [-8.598, -2.225, 15.912], [-13.471, -2.222, 15.914], [-1.302, 2.01, 15.935], [-6.168, 2.001, 15.923], [-19.522, -6.753, 16.911], [-21.961, -10.982, 16.911], [-12.195, -2.553, 16.876], [-14.639, -6.757, 16.892], [-4.899, 1.662, 16.894], [-7.324, -2.562, 16.877], [-16.959, -5.686, 16.932], [-19.402, -9.898, 16.943], [-9.638, -1.466, 16.91], [-12.075, -5.689, 16.917], [-2.346, 2.765, 16.935], [-4.772, -1.458, 16.921], [-19.402, -6.83, 18.52], [-21.852, -11.062, 18.52], [-12.076, -2.634, 18.486], [-14.514, -6.835, 18.5], [-4.795, 1.58, 18.504], [-7.217, -2.646, 18.487], [-20.85, -6.595, 19.209], [-1.376, 1.83, 19.2], [-13.524, -2.403, 19.175], [-15.959, -6.6, 19.195], [-6.248, 1.808, 19.181], [-8.668, -2.42, 19.167], [-18.834, -8.262, 18.982], [-23.718, -8.272, 18.986], [-11.488, -4.057, 18.946], [-16.373, -4.044, 18.958], [-4.215, 0.156, 18.973], [-9.064, 0.152, 18.952], [-19.39, -9.707, 18.54], [-2.345, 2.945, 18.533], [-12.052, -5.501, 18.514], [-16.935, -5.49, 18.529], [-4.771, -1.286, 18.52], [-9.624, -1.29, 18.509], [-20.88, -9.914, 19.11], [-3.836, 2.738, 19.094], [-13.542, -5.688, 19.085], [-18.424, -5.686, 19.104], [-6.263, -1.486, 19.08], [-11.116, -1.478, 19.073], [-23.711, -8.283, 22.446], [-23.57, -5.389, 22.361], [-26.443, -9.845, 22.392], [-26.292, -6.957, 22.322], [-29.198, -11.419, 22.368], [-29.037, -8.519, 22.466], [-31.968, -12.995, 22.48], [-31.801, -10.092, 22.419], [-34.733, -14.595, 22.372], [-34.569, -11.688, 22.417], [-37.478, -16.203, 22.426], [-37.33, -13.288, 22.464], [-40.208, -17.796, 22.402], [-40.063, -14.89, 22.309], [-42.919, -19.376, 22.302], [-42.782, -16.479, 22.434], [-25.518, -8.32, 25.295], [-25.366, -5.424, 25.291], [-28.256, -9.9, 25.294], [-28.1, -6.997, 25.292], [-31.004, -11.479, 25.302], [-30.851, -8.579, 25.305], [-33.765, -13.071, 25.309], [-33.602, -10.166, 25.302], [-36.507, -14.659, 25.294], [-36.354, -11.752, 25.298], [-39.252, -16.244, 25.286], [-39.104, -13.346, 25.305], [-41.983, -17.829, 25.298], [-41.83, -14.925, 25.283], [-22.779, -6.742, 25.282], [-44.568, -16.506, 25.287], [-23.743, -8.269, 28.111], [-23.59, -5.368, 28.111], [-26.484, -9.851, 28.111], [-26.332, -6.95, 28.111], [-29.225, -11.434, 28.111], [-29.072, -8.532, 28.111], [-31.966, -13.016, 28.111], [-31.813, -10.115, 28.111], [-34.707, -14.599, 28.111], [-34.554, -11.698, 28.111], [-37.448, -16.181, 28.111], [-37.295, -13.28, 28.111], [-40.188, -17.764, 28.111], [-40.036, -14.862, 28.111], [-42.929, -19.346, 28.111], [-42.777, -16.445, 28.111], [-25.519, -8.357, 30.896], [-25.367, -5.456, 30.896], [-28.26, -9.939, 30.896], [-28.108, -7.038, 30.896], [-31.001, -11.522, 30.896], [-30.849, -8.62, 30.896], [-33.742, -13.104, 30.896], [-33.59, -10.203, 30.896], [-36.483, -14.687, 30.896], [-36.331, -11.785, 30.896], [-39.224, -16.269, 30.896], [-39.072, -13.368, 30.896], [-41.965, -17.852, 30.896], [-41.813, -14.95, 30.896], [-22.778, -6.774, 30.896], [-44.554, -16.533, 30.896]]}, "structure_relaxed_by_DFT": {"cell_angstrom": [[-2.436, 4.22, 0.0], [-21.928, -12.66, 0.0], [0.0, 0.0, 36.396]], "elements": ["O", "O", "O", "O", "O", "O", "Si", "Si", "Si", "Si", "Si", "Si", "O", "O", "O", "O", "O", "O", "O", "O", "O", "O", "O", "O", "Si", "Si", "Si", "Si", "Si", "Si", "O", "O", "O", "O", "O", "O", "O", "O", "O", "O", "O", "O", "Si", "Si", "Si", "Si", "Si", "Si", "O", "O", "O", "O", "O", "O", "O", "O", "O", "O", "O", "O", "Si", "Si", "Si", "Si", "Si", "Si", "O", "O", "O", "O", "O", "O", "O", "O", "O", "O", "O", "O", "Si", "Si", "Si", "Si", "Si", "Si", "O", "O", "O", "O", "O", "O", "O", "O", "O", "O", "O", "O", "Si", "Si", "Si", "Si", "Si", "Si", "O", "O", "O", "O", "O", "O", "O", "O", "O", "O", "O", "O", "Si", "Si", "Si", "Si", "Si", "Si", "O", "O", "O", "O", "O", "O", "O", "O", "O", "O", "O", "O", "Si", "Si", "Si", "Si", "Si", "Si", "O", "O", "O", "O", "O", "O", "O", "O", "O", "O", "O", "O", "Si", "Si", "Si", "Si", "Si", "Si", "O", "O", "O", "O", "O", "O", "Cd", "Cd", "Cd", "Cd", "Cd", "Cd", "Cd", "Cd", "Cd", "Cd", "Cd", "Cd", "Cd", "Cd", "Cd", "Cd", "Cd", "Cd", "Cd", "Cd", "Cd", "Cd", "Cd", "Cd", "Cd", "Cd", "Cd", "Cd", "Cd", "Cd", "Cd", "Cd", "Cd", "Cd", "Cd", "Cd", "Cd", "Cd", "Cd", "Cd", "Cd", "Cd", "Cd", "Cd", "Cd", "Cd", "Cd", "Cd", "Cd", "Cd", "Cd", "Cd", "Cd", "Cd", "Cd", "Cd", "Cd", "Cd", "Cd", "Cd", "Cd", "Cd", "Cd", "Cd"], "positions_angstrom": [[-17.644, -6.153, 5.584], [-20.081, -10.373, 5.584], [-10.335, -1.933, 5.584], [-12.771, -6.153, 5.584], [-3.026, 2.287, 5.584], [-5.462, -1.933, 5.584], [-15.798, -8.987, 6.124], [-20.67, -8.987, 6.124], [-8.488, -4.767, 6.124], [-13.361, -4.767, 6.124], [-1.179, -0.547, 6.124], [-6.052, -0.547, 6.124], [-19.707, -7.763, 5.731], [-22.144, -11.983, 5.731], [-12.398, -3.543, 5.731], [-14.834, -7.763, 5.731], [-5.089, 0.677, 5.731], [-7.525, -3.543, 5.731], [-17.26, -8.72, 5.5], [-22.133, -8.72, 5.5], [-9.951, -4.5, 5.5], [-14.824, -4.5, 5.5], [-2.642, -0.28, 5.5], [-7.515, -0.28, 5.5], [-18.173, -7.563, 6.151], [-20.609, -11.783, 6.151], [-10.864, -3.343, 6.151], [-13.3, -7.563, 6.151], [-3.554, 0.877, 6.151], [-5.991, -3.343, 6.151], [-15.942, -9.103, 7.738], [-20.815, -9.103, 7.738], [-8.633, -4.883, 7.738], [-13.506, -4.883, 7.738], [-1.324, -0.663, 7.738], [-6.196, -0.663, 7.738], [-18.041, -7.615, 7.778], [-22.914, -7.615, 7.778], [-10.732, -3.395, 7.778], [-15.604, -3.395, 7.778], [-3.422, 0.825, 7.778], [-8.295, 0.825, 7.778], [-17.121, -8.571, 8.711], [-21.994, -8.571, 8.711], [-9.812, -4.351, 8.711], [-14.684, -4.351, 8.711], [-2.503, -0.132, 8.711], [-7.375, -0.132, 8.711], [-18.084, -9.734, 9.27], [-22.957, -9.734, 9.27], [-10.775, -5.514, 9.27], [-15.648, -5.514, 9.27], [-3.466, -1.294, 9.27], [-8.338, -1.294, 9.27], [-16.415, -7.883, 9.984], [-21.288, -7.883, 9.984], [-9.106, -3.663, 9.984], [-13.979, -3.663, 9.984], [-1.797, 0.557, 9.984], [-6.67, 0.557, 9.984], [-15.756, -6.518, 10.525], [-20.629, -6.518, 10.525], [-8.447, -2.298, 10.525], [-13.32, -2.298, 10.525], [-1.138, 1.922, 10.525], [-6.011, 1.922, 10.525], [-19.15, -6.737, 11.128], [-21.586, -10.957, 11.128], [-11.841, -2.517, 11.128], [-14.277, -6.737, 11.128], [-4.532, 1.703, 11.128], [-6.968, -2.517, 11.128], [-16.706, -5.953, 11.708], [-19.142, -10.173, 11.708], [-9.397, -1.733, 11.708], [-11.833, -5.953, 11.708], [-2.087, 2.487, 11.708], [-4.524, -1.733, 11.708], [-18.186, -6.179, 12.306], [-20.622, -10.398, 12.306], [-10.876, -1.959, 12.306], [-13.313, -6.179, 12.306], [-3.567, 2.261, 12.306], [-6.004, -1.959, 12.306], [-16.245, -8.994, 12.929], [-21.115, -8.993, 12.93], [-8.935, -4.771, 12.923], [-13.81, -4.773, 12.925], [-1.622, -0.551, 12.928], [-6.496, -0.55, 12.924], [-18.179, -7.302, 13.475], [-20.614, -11.523, 13.474], [-10.871, -3.082, 13.474], [-13.307, -7.302, 13.475], [-3.56, 1.137, 13.474], [-5.997, -3.083, 13.474], [-17.24, -8.458, 14.09], [-22.111, -8.458, 14.091], [-9.932, -4.241, 14.084], [-14.805, -4.24, 14.087], [-2.619, -0.019, 14.088], [-7.494, -0.021, 14.085], [-18.09, -9.718, 14.626], [-22.958, -9.72, 14.625], [-10.779, -5.505, 14.612], [-15.655, -5.5, 14.62], [-3.464, -1.285, 14.617], [-8.338, -1.288, 14.61], [-16.45, -7.852, 15.359], [-21.324, -7.849, 15.361], [-9.141, -3.639, 15.353], [-14.013, -3.637, 15.355], [-1.834, 0.589, 15.359], [-6.707, 0.584, 15.355], [-15.908, -6.437, 15.903], [-20.784, -6.435, 15.909], [-8.594, -2.224, 15.894], [-13.468, -2.222, 15.896], [-1.292, 2.003, 15.907], [-6.161, 1.998, 15.899], [-19.498, -6.755, 16.844], [-21.934, -10.98, 16.842], [-12.178, -2.543, 16.824], [-14.619, -6.756, 16.834], [-4.874, 1.673, 16.832], [-7.305, -2.548, 16.823], [-16.95, -5.668, 16.875], [-19.39, -9.885, 16.88], [-9.633, -1.448, 16.861], [-12.071, -5.67, 16.866], [-2.333, 2.776, 16.875], [-4.764, -1.445, 16.866], [-19.383, -6.83, 18.468], [-21.825, -11.057, 18.467], [-12.064, -2.62, 18.449], [-14.502, -6.832, 18.459], [-4.768, 1.595, 18.457], [-7.196, -2.626, 18.448], [-20.844, -6.619, 19.117], [-1.361, 1.813, 19.111], [-13.524, -2.409, 19.1], [-15.962, -6.62, 19.111], [-6.232, 1.803, 19.099], [-8.659, -2.418, 19.093], [-18.79, -8.259, 18.893], [-23.667, -8.264, 18.895], [-11.462, -4.044, 18.874], [-16.342, -4.039, 18.882], [-4.168, 0.17, 18.886], [-9.029, 0.17, 18.875], [-19.37, -9.703, 18.492], [-2.318, 2.953, 18.488], [-12.045, -5.488, 18.479], [-16.924, -5.484, 18.487], [-4.748, -1.272, 18.479], [-9.612, -1.273, 18.474], [-20.87, -9.886, 19.024], [-3.82, 2.77, 19.016], [-13.545, -5.663, 19.012], [-18.424, -5.662, 19.022], [-6.25, -1.451, 19.006], [-11.112, -1.447, 19.004], [-23.718, -8.284, 22.469], [-23.572, -5.386, 22.431], [-26.457, -9.859, 22.45], [-26.306, -6.964, 22.426], [-29.205, -11.443, 22.432], [-29.047, -8.539, 22.483], [-31.958, -13.026, 22.493], [-31.799, -10.122, 22.466], [-34.709, -14.616, 22.47], [-34.552, -11.713, 22.426], [-37.452, -16.206, 22.437], [-37.302, -13.301, 22.476], [-40.189, -17.79, 22.453], [-40.04, -14.889, 22.45], [-42.917, -19.37, 22.437], [-42.769, -16.47, 22.443], [-25.506, -8.364, 25.183], [-25.354, -5.466, 25.187], [-28.246, -9.948, 25.19], [-28.091, -7.044, 25.192], [-30.988, -11.531, 25.195], [-30.837, -8.628, 25.184], [-33.739, -13.116, 25.185], [-33.583, -10.216, 25.191], [-36.483, -14.703, 25.191], [-36.326, -11.799, 25.192], [-39.223, -16.284, 25.188], [-39.074, -13.384, 25.186], [-41.962, -17.866, 25.186], [-41.811, -14.965, 25.188], [-22.768, -6.784, 25.187], [-44.546, -16.546, 25.183], [-23.75, -8.254, 27.883], [-23.598, -5.353, 27.883], [-26.491, -9.836, 27.883], [-26.339, -6.935, 27.883], [-29.232, -11.419, 27.883], [-29.08, -8.518, 27.883], [-31.973, -13.001, 27.883], [-31.821, -10.1, 27.883], [-34.714, -14.584, 27.883], [-34.562, -11.683, 27.883], [-37.455, -16.166, 27.883], [-37.303, -13.265, 27.883], [-40.196, -17.749, 27.883], [-40.044, -14.848, 27.883], [-42.937, -19.331, 27.883], [-42.785, -16.43, 27.883], [-25.527, -8.342, 30.668], [-25.375, -5.441, 30.668], [-28.268, -9.924, 30.668], [-28.116, -7.023, 30.668], [-31.009, -11.507, 30.668], [-30.857, -8.606, 30.668], [-33.75, -13.089, 30.668], [-33.598, -10.188, 30.668], [-36.491, -14.672, 30.668], [-36.338, -11.771, 30.668], [-39.232, -16.254, 30.668], [-39.079, -13.353, 30.668], [-41.973, -17.837, 30.668], [-41.82, -14.936, 30.668], [-22.786, -6.759, 30.668], [-44.561, -16.518, 30.668]]}, "run_times": ["search of a film's placings with PET-MAD (226 atoms): 144 s on 16 vCPUs (AMD EPYC).", "r²SCAN+rVV10 relaxation of a slab, 5 runs (64 to 226 atoms): 91 to 775 s each on 16 vCPUs (AMD EPYC).", "r²SCAN+rVV10 relaxation of a joined cell (226 atoms): 745 s on 32 vCPUs (Intel Xeon).", "r²SCAN+rVV10 relaxation of a bare slab, 2 runs (162 atoms): 122 to 140 s each on 16 vCPUs (AMD EPYC).", "r²SCAN+rVV10 relaxation of a bare film in the DFT code, 2 runs (64 atoms): 129 to 306 s each on 16 vCPUs (AMD EPYC).", "r²SCAN+rVV10 single point of a crystal (9 atoms): 11 s on 16 vCPUs (Intel Xeon).", "HSE06 single point of a crystal (9 atoms): 10 s on 16 vCPUs (AMD EPYC).", "r²SCAN+rVV10 single point of a joined cell (226 atoms): 182 s on 32 vCPUs (Intel Xeon)."]}